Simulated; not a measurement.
{"formula": "Cs2AgCl2F2", "space_group": "Cmce", "property": "Bader charges", "method": {"name": "r²SCAN+rVV10, with Bader's analysis of the density", "program": "our DFT code", "known_error": "In our tests on over 100 crystals, our DFT code's and VASP's mean charges of an element differed by 0.01 e in the median, and by about 0.3 e at most, in perchlorates, where our DFT code's match a calculation with all the electrons."}, "notes": ["A Bader charge is not an oxidation state: in a salt it's usually smaller, and in an alloy it also counts how the atoms share the space.", "Our own script averages the atoms' charges, and gives any maximum of the density on a bond between two like atoms of a non-metal or metalloid to those atoms.", "The remaining notes are on the crystal's structure and ground state.", "Without a U, the gap in r²SCAN+rVV10 of a compound with moments on an open d shell can be several times too narrow.", "r²SCAN+rVV10 can choose the wrong magnetic order, or give one to a crystal that really has none."], "caution": "The crystal's structure or ground state is in some doubt; see the notes after the results.", "structure": {"cell": {"a": 15.732, "b": 6.819, "c": 6.818}, "sites": [["Cs", "8d", 0.3772, 0, 0], ["Ag", "4a", 0, 0, 0], ["Cl", "8d", 0.1564, 0, 0], ["F", "8f", 0, 0.2192, 0.2192]], "relaxed_in": "r²SCAN+rVV10", "starting_structure": "a calculated one, made by putting other elements into a structure from the Materials Project or the Crystallography Open Database and relaxing it with the learned potential PET-OMat"}, "values": {"mean_charges_e": {"Cs": 0.88, "Ag": 1.03, "Cl": -0.65, "F": -0.74}, "mean_basin_volumes_Å3": {"Cs": 34.3, "Ag": 16.3, "Cl": 33.0, "F": 14.6}}, "ground_state": {"method": "r²SCAN+rVV10", "program": "our DFT code", "energy_above_hull_meV_per_atom": 8, "magnetic_order": "ferromagnetic", "kind_of_order_is_decided_in_this_method": false}, "notes_on_the_results": {"notes": ["The remaining notes are on the crystal's structure and ground state.", "The magnetic order is undecided, since the lowest states are too close to rank with confidence."]}, "run_times": {"this_property": ["Our DFT code, r²SCAN+rVV10 single point with Bader charges (14 atoms, 120 k-points, spin-polarised): 41 s on 16 vCPUs (Intel Xeon)."]}}